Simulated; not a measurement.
{"formula": "ScTaCo4", "space_group": "F-43m", "property": "magnetic ordering temperature, exchange couplings and magnons", "method": {"name": "r²SCAN linear response, with a classical Monte Carlo", "program": "The DFT code and UppASD 6.0.2"}, "notes": ["The spins are turned slightly, with all the electrons free to relax, and the energy is mapped on E = −Σ J e·e over pairs of unit vectors, so a positive J favours parallel spins.", "The Curie–Weiss temperature is much rougher than an ordering temperature, and can have the wrong sign where couplings compete.", "A coupling's neighbours are the number of such pairs that an atom of its first site has, on average.", "The values leave out spin–orbit coupling.", "The remaining notes are on the crystal's structure and ground state.", "r²SCAN puts the magnetic metals Cr, Fe and Co too low in energy beside many of their compounds, so one that has been made can seem unstable, most of all where that element is among its competing phases.", "r²SCAN can give a metal moments that are too large, or that the real one lacks, and can choose the wrong order."], "caution": "Some of these results are doubtful; see the notes after them.", "structure": {"cell": {"a": 6.801}, "sites": [["Sc", "4a", 0, 0, 0], ["Ta", "4c", 0.25, 0.25, 0.25], ["Co", "16e", 0.625, 0.625, 0.625]], "relaxed_in": "r²SCAN", "starting_structure": "a calculated one from the Alexandria database"}, "values": {"curie_temperature_K": 558, "mean_field_temperature_K": 866, "curie_weiss_temperature_K": 866, "model_keeps_the_order": true, "magnon_bandwidth_meV": 597, "spin_wave_stiffness_meV_Å2": 341, "exchange_stiffness_pJ_per_m": 7.4, "mean_spins_with_what_they_induce_μB": {"Co": 1.06}, "chief_couplings": [{"pair": "Co–Co", "distance_Å": 2.4, "neighbours": 6, "J_meV": 34.2}, {"pair": "Co–Co", "distance_Å": 4.16, "neighbours": 12, "J_meV": 5.1}, {"pair": "Co–Co", "distance_Å": 4.81, "neighbours": 6, "J_meV": -2.4}, {"pair": "Co–Co", "distance_Å": 4.81, "neighbours": 6, "J_meV": 2.2}, {"pair": "Co–Co", "distance_Å": 5.38, "neighbours": 6, "J_meV": -3.1}, {"pair": "Co–Co", "distance_Å": 5.38, "neighbours": 6, "J_meV": -1.5}, {"pair": "Co–Co", "distance_Å": 6.8, "neighbours": 6, "J_meV": -1.5}, {"pair": "Co–Co", "distance_Å": 7.21, "neighbours": 6, "J_meV": -0.6}, {"pair": "Co–Co", "distance_Å": 7.21, "neighbours": 6, "J_meV": 0.5}, {"pair": "Co–Co", "distance_Å": 7.21, "neighbours": 6, "J_meV": -0.1}]}, "ground_state": {"method": "r²SCAN", "program": "dft", "energy_above_hull_meV_per_atom": 70, "magnetic_order": "ferromagnetic"}, "notes_on_the_results": {"notes": ["In this calculation it is a metal. The moments on Sc (0.32 μB) and Ta (0.51 μB) count as induced, and not as spins. Induced moments are by Hirshfeld's partitioning.", "All of one atom's couplings add up to: Co +224 meV. The model fades them out between 12 and 24 Å, and each sum is of the faded ones, though the chief couplings are given whole.", "In the model this order is stable against every small turn, so no spiral, canting or other order lies lower.", "Moments this small change their size as they turn, which the model leaves out, so the temperatures may be wrong by a factor of two or more.", "The magnons are from linear spin-wave theory without anisotropy. The higher magnons would be broadened by the electrons' spin flips. The model holds these small moments at a fixed size, so its magnons may be far off.", "The response is on a k-mesh of 1,000 points, with a smearing of 0.1 eV.", "A metal's distant couplings converge slowly. In our test on 142 metals of up to 16 atoms, by the force theorem, a k-mesh 1.5 times as fine, with the couplings faded out by 36 Å, changed the mean-field temperature by a median 1%. It changed those stiffnesses and magnon speeds that we would give as values by a median 3%, and one in ten by over 14%, and it reversed the order's stability against small turns in 9 of the metals."]}, "run_times": {"this_property": ["r²SCAN single point (6 atoms, 6×6×6 k-mesh, spin-polarised, light settings): 12 s on 4 vCPUs (Intel Xeon).", "r²SCAN single point with exchange couplings (6 atoms, 10×10×10 k-mesh, spin-polarised): 10 min on 8 vCPUs (Intel Xeon).", "UppASD, classical Heisenberg Monte Carlo temperature scan with the model's ground state and spin waves (4 spins and 5,840 couplings per cell, supercells of some thousands of spins): 9.2 min on 4 vCPUs (AMD EPYC).", "Together these used 2.0 vCPU-hours."]}}